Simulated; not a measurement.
{"about": "The threshold displacement energy is the least kinetic energy that one atom of a crystal has to be given for a defect to be left behind. It decides which ions and electrons damage the crystal in plasma etching, ion implantation and electron microscopy, and it depends strongly on the direction of the kick.", "case": "Si, bonded to 4 Si, in Si (diamond structure), kicked in one direction (random direction 5, along [−1 −0.32 −0.49], 54° from pointing at a bonded neighbour)", "series": ["Displacing Si, bonded to 4 Si, in Si (diamond structure), as the kick's direction (indexed in cubic axes) changes", "Displacing an atom A, bonded to 4 A, in crystals A of the diamond structure, with the kick's direction fixed (random direction 5, along [−1 −0.32 −0.49], 54° from pointing at a bonded neighbour), as the crystal changes"], "method": "Born–Oppenheimer molecular dynamics in r²SCAN, in VASP (plane waves to 300 eV, the PAW files Si, one mean-value k-point, no spin, and Gaussian smearing of 0.1 eV), in a cell of 144 atoms at the lattice constants of r²SCAN. One atom of the relaxed crystal is given the kick, and our own velocity Verlet integrator moves the atoms on VASP's forces. Friction on the half of the atoms that lie farthest from the kick stands in for the rest of the crystal. A trajectory ends once every atom is back on a site of its own element, though not necessarily its first one, or once the damage has stopped changing. In this crystal the damage was watched for twice as long as in others, and wasn't relaxed, so it's read from the last, warm frame. Its thresholds may therefore be too low. In a test with a classical potential, 2 of the 18 vacancies that this rule found healed when they were relaxed, and one became a bond defect. In this crystal's own trajectories, some damage healed only after 0.6 to 1.2 ps, but all 16 of the thresholds' pairs that were followed to about 3 ps lasted. The kick is raised in strides of 20%, or more while no atom gets far, and the first stride that leaves damage is halved. Where an atom first went over 1.8 bonds and came back, at under two thirds of the threshold, the kicks 9.5% on either side are tried too.", "limits": "The nuclei are classical and start at rest, with no thermal or zero-point motion, which would blur the threshold. The electrons stay in their lowest state without spin, so excited states and doping play no part. The cell as a whole is neutral, though a vacancy and an interstitial in it can take opposite charges. Damage counts as lasting if it's still there at the end, however small the barrier to its healing, so much of it may not survive at room temperature. A stronger kick doesn't always leave more damage, and a narrow window of damage can be missed between the kicks that were tried, or below them.", "tests_of_the_method": "The cell's size, the friction and the rules for ending a trajectory were tested without DFT, on 180 thresholds in eight classical models of Si, diamond, SiC, GaN, CdTe, quartz and MgO, against longer runs in cells of about 4,000 atoms with no friction, and with the damage relaxed in both. Of the thresholds for any damage, 60% were the same and 86% within 20%, but 8% differed by over a factor of 1.5, and those for a vacancy and an interstitial did about as well. In the same models a search in steps of 9.5% found a lower window of damage in a tenth of the cases, a median 30% lower. The PAW files' errors at short range are from two free atoms' energy in r²SCAN, in VASP at 400 eV, less that with all electrons, in PySCF. Of 24 relaxed vacancy–interstitial pairs that were drawn at random (in Al2O3, AlN, GaAs, Ge, MgO, Si3N4, SiC, SiGe, SiO2), and run for 0.5 ps at about 250 K, 24 lasted. ", "lab_check": "In tetrahedral semiconductors this method passed its check against measurements. It sets r²SCAN's least threshold for a vacancy and an interstitial, over 10 to 16 directions, against one study's least threshold for each atom, as measured by irradiation with electrons: Si in Si, 10.4 against 12.9 eV (−19%, Loferski and Rappaport, Phys. Rev. 111, 432 (1958)); Ge in Ge, 9.52 against 14.5 eV (−34%, Loferski and Rappaport, Phys. Rev. 111, 432 (1958)); C in diamond, 31.1 against 35 eV (−11%, Phys. Rev. B 14, 3690 (1976)); C in SiC (3C), 18 against 21 eV (−14%, Limoge, C. R. Physique 9, 370 (2008)); As in GaAs, 10.4 against 10 eV (+4%, Barry et al., IEEE Trans. Nucl. Sci. 37, 1726 (1990)); P in InP, 10.4 against 8 eV (+30%, Massarani and Bourgoin, Phys. Rev. B 34, 2470 (1986)); Ga in GaN, 23.7 against 19 eV (+25%, IEEE Trans. Nucl. Sci. (2002)). The median error is 19%, against a pass mark of 25%. Of the 13 pairs whose measured values differ by a factor of 1.5 or more, 11 are in the right order, against a mark of 80%, and the error in their log ratios is 32% of those ratios' size, against a mark of 50%. Our rule for an empty site was changed after InP's first results had been seen. That is 7 of the 14 atoms that were planned, and the rest were left out for their cost and their little use in chips. Indium in InP wasn't among them, as its two measurements disagree (3 to 4 eV, and 6.7), but our 10.4 eV is at least 55% over both, and with 6.7 the pairs' order would just miss its mark. Our damage may be among any element and has to last only a picosecond or less, whereas a measurement is put down to one element, and sees only defects that last far longer.", "crystal_in_r²SCAN": {"name": "Si (diamond structure)", "axes_in_which_directions_are_indexed_Å": {"a": [5.44, 0.0, 0.0], "b": [0.0, 5.44, 0.0], "c": [0.0, 0.0, 5.44]}, "volume_per_atom_Å³": 20.12, "masses_Da": {"Si": 28.08}, "shortest_distance_between_the_supercell's_images_Å": 15.9, "the_struck_atom's_bonds_Å": {"Si": [2.36, 2.36, 2.36, 2.36]}, "the_struck_atom's_Bader_charge": 0.0, "mean_Bader_charges": {"Si": 0.0}}, "direction": {"name": "random direction 5, along [−1 −0.32 −0.49], 54° from pointing at a bonded neighbour", "unit_vector": [-0.863, -0.278, -0.423], "atoms_near_its_line": [{"element": "Si", "ahead_Å": 0.98, "aside_Å": 2.14}, {"element": "Si", "ahead_Å": 1.37, "aside_Å": 1.92}, {"element": "Si", "ahead_Å": 3.1, "aside_Å": 2.27}, {"element": "Si", "ahead_Å": 3.5, "aside_Å": 1.6}, {"element": "Si", "ahead_Å": 4.47, "aside_Å": 0.59}]}, "threshold_displacement_energy_in_r²SCAN": {"for_any_lasting_damage": {"eV": 15.0, "between_eV": [14.3, 15.7]}, "for_a_vacancy_and_an_interstitial": {"eV": 15.0, "between_eV": [14.3, 15.7]}, "about": "Each is the middle of the two kicks that it lies between. The second needs an empty site: one that is left over when as many sites as possible are each given an atom of their own, within 0.8 of their shortest bond, or 0.65 for an atom of another element that has a nearer site. Since this crystal's frames are warm, the atom that started on a site also fills it from within a whole bond, if it's on no other site. The second is usually sought up to three times the first, or 153 eV. The first also counts switched bonds and swapped atoms. Either counts damage among any of the crystal's elements, and not only the struck one."}, "kicks_tried_in_r²SCAN": [{"kick_eV": 6.91, "outcome": "no damage: the crystal healed", "farthest_move_of_the_struck_atom_Å": 2.06, "most_kinetic_energy_of_another_atom_eV": 2.5, "fs": 176, "steps": 55, "drift_in_energy_as_percent_of_the_kick": 0.2}, {"kick_eV": 8.29, "outcome": "no damage: the crystal healed", "farthest_move_of_the_struck_atom_Å": 2.41, "most_kinetic_energy_of_another_atom_eV": 2.2, "fs": 191, "steps": 61, "drift_in_energy_as_percent_of_the_kick": 0.1}, {"kick_eV": 9.95, "outcome": "no damage: the crystal healed", "farthest_move_of_the_struck_atom_Å": 2.75, "most_kinetic_energy_of_another_atom_eV": 2.2, "fs": 217, "steps": 70, "drift_in_energy_as_percent_of_the_kick": -0.2}, {"kick_eV": 11.9, "outcome": "no damage: the crystal healed", "farthest_move_of_the_struck_atom_Å": 3.1, "most_kinetic_energy_of_another_atom_eV": 3.2, "fs": 415, "steps": 128, "drift_in_energy_as_percent_of_the_kick": 0.0}, {"kick_eV": 14.3, "outcome": "no damage: the crystal healed", "farthest_move_of_the_struck_atom_Å": 3.74, "most_kinetic_energy_of_another_atom_eV": 2.7, "fs": 395, "steps": 106, "drift_in_energy_as_percent_of_the_kick": -0.1}, {"kick_eV": 15.7, "outcome": "damage (empty sites: 1 Si; atoms between sites or sharing one: 1 Si)", "farthest_move_of_the_struck_atom_Å": 4.99, "most_kinetic_energy_of_another_atom_eV": 2.1, "fs": 591, "steps": 143, "drift_in_energy_as_percent_of_the_kick": 0.4}, {"kick_eV": 17.2, "outcome": "damage (empty sites: 1 Si; atoms between sites or sharing one: 1 Si)", "farthest_move_of_the_struck_atom_Å": 4.97, "most_kinetic_energy_of_another_atom_eV": 2.9, "fs": 631, "steps": 158, "drift_in_energy_as_percent_of_the_kick": 0.1}], "course_of_the_weakest_damaging_kick_in_r²SCAN": {"kick_eV": 15.7, "columns": ["fs", "the struck atom's distance from its site, Å", "its kinetic energy, eV", "the cell's potential energy, eV"], "rows": [[3.26, 0.34, 15.04, 0.66], [5.49, 0.56, 14.08, 1.61], [7.8, 0.78, 12.97, 2.66], [11.46, 1.12, 11.49, 3.89], [16.64, 1.56, 10.29, 4.68], [25.01, 2.22, 7.98, 6.85], [38.01, 2.95, 2.34, 10.77], [56.5, 3.34, 1.31, 10.98], [83.99, 3.78, 0.36, 13.76]], "highest_potential_energy": {"eV": 13.79, "as_percent_of_the_kick": 88, "fs": 89.0, "the_struck_atom's_distance_from_its_site_Å": 3.85}, "most_kinetic_energy_of_another_atom": {"element": "Si", "eV": 2.1, "fs": 46.9}, "closest_approaches_Å": {"Si–Si": 1.89}, "error_of_the_PAW_files_for_two_free_atoms_that_close_as_percent_of_the_kick": "No two atoms came within the range that was tested."}, "what_it_leaves_in_r²SCAN": {"kick_eV": 15.7, "the_struck_atom_ends": "between sites, 4.5 Å from its start", "empty_sites": [{"element": "Si", "from_the_struck_atom's_site_Å": 0.0}], "atoms_out_of_place": 1, "those_atoms": [{"atom": "the struck Si (number 0)", "moved_Å": 4.52, "nearest_site": "Si", "from_that_site_Å": 2.11, "from_the_nearest_empty_site_or_its_periodic_image_Å": 4.52, "neighbours_Å": [["Si", 2.32], ["Si", 2.48], ["Si", 2.59], ["Si", 2.63], ["Si", 2.65], ["Si", 2.66]]}], "atoms_that_took_a_like_atom's_site": 0}, "energies_by_method": {"about": "Single points in VASP, without spin, on the r²SCAN structures from the kick of 15.7 eV, each less the perfect cell's energy in the same method. They show how far the methods agree on the energies behind the threshold, and aren't thresholds themselves.", "potential_energy_of_its_highest_frame": {"r²SCAN": {"eV": 13.79}, "PBEsol": {"eV": 11.66, "percent_over_r²SCAN": -15.4}, "RPBE": {"eV": 12.45, "percent_over_r²SCAN": -9.7}, "HSE06": {"eV": 14.23, "percent_over_r²SCAN": 3.2}, "with_other_settings": {"r²SCAN on four k-points": {"eV": 13.74, "percent_over_r²SCAN": -0.4}, "r²SCAN at 500 eV, with the PAW files Si_GW": {"eV": 13.71, "percent_over_r²SCAN": -0.6}}, "the_methods_agree_on_its_sign": true}}, "projectiles_from_r²SCAN's_threshold_for_any_damage": {"about": "The least energy with which each could hand a free atom of this element 15.0 eV, in one head-on collision. These aren't a real ion's thresholds: it loses energy on its way in and pushes on several atoms at once, but in a compound can hand on more by way of another element's atom.", "ions_eV": {"H": 112.0, "He": 34.3, "B": 18.7, "F": 15.6, "Ar": 15.5, "As": 18.9, "Xe": 25.8}, "electron_keV": 165.0}, "further_tests": ["When the r²SCAN trajectory of the kick of 15.7 eV was followed further, the crystal still had a vacancy after 2.8 ps."], "structures": {"about": "Lengths are in Å, positions are Cartesian, and atoms are counted from 0.", "primitive_cell": {"symbols": ["Si", "Si"], "cell": [[0.0, 2.72, 2.72], [2.72, 0.0, 2.72], [2.72, 2.72, 0.0]], "positions": [[4.0801, 4.0801, 4.0801], [0.0, 0.0, 0.0]]}, "struck_atom_of_the_primitive_cell": 0, "supercell_in_primitive_vectors": [[-5, 2, 2], [-2, 5, -1], [-1, -2, -2]], "struck_atom_of_the_supercell": {"number": 0, "starts_at": [12.24, -17.68, -4.08]}, "supercell_after_the_kick_of_15.7_eV": {"symbols": ["Si", "Si", "Si", "Si", "Si", "Si", "Si", "Si", "Si", "Si", "Si", "Si", "Si", "Si", "Si", "Si", "Si", "Si", "Si", "Si", "Si", "Si", "Si", "Si", "Si", "Si", "Si", "Si", "Si", "Si", "Si", "Si", "Si", "Si", "Si", "Si", "Si", "Si", "Si", "Si", "Si", "Si", "Si", "Si", "Si", "Si", "Si", "Si", "Si", "Si", "Si", "Si", "Si", "Si", "Si", "Si", "Si", "Si", "Si", "Si", "Si", "Si", "Si", "Si", "Si", "Si", "Si", "Si", "Si", "Si", "Si", "Si", "Si", "Si", "Si", "Si", "Si", "Si", "Si", "Si", "Si", "Si", "Si", "Si", "Si", "Si", "Si", "Si", "Si", "Si", "Si", "Si", "Si", "Si", "Si", "Si", "Si", "Si", "Si", "Si", "Si", "Si", "Si", "Si", "Si", "Si", "Si", "Si", "Si", "Si", "Si", "Si", "Si", "Si", "Si", "Si", "Si", "Si", "Si", "Si", "Si", "Si", "Si", "Si", "Si", "Si", "Si", "Si", "Si", "Si", "Si", "Si", "Si", "Si", "Si", "Si", "Si", "Si", "Si", "Si", "Si", "Si", "Si", "Si"], "cell": [[10.8802, -8.1601, -8.1601], [10.8802, -8.1601, 8.1601], [-10.8802, -8.1601, -8.1601]], "positions": [[9.74, -20.24, -6.84], [8.2, -21.88, -8.23], [17.69, -14.97, -1.39], [13.46, -18.84, -5.24], [6.8, -12.22, -9.51], [2.79, -16.36, -13.65], [9.52, -12.27, -6.73], [5.42, -16.24, -10.9], [9.65, -15.07, -3.92], [5.4, -19.0, -8.15], [12.29, -12.22, -4.06], [8.23, -16.33, -8.14], [12.23, -14.82, -1.27], [7.78, -19.21, -5.42], [15.0, -12.21, -1.36], [11.26, -16.79, -4.7], [17.68, -9.52, -1.36], [13.66, -13.59, -5.41], [17.53, -12.29, 1.3], [13.3, -16.18, -2.91], [20.59, -9.51, 1.56], [16.37, -13.57, -2.74], [3.98, -9.47, -9.67], [-0.01, -13.74, -13.54], [6.75, -9.58, -6.84], [2.81, -13.51, -10.82], [9.43, -6.87, -6.82], [5.45, -10.89, -10.93], [6.79, -12.26, -4.07], [2.66, -16.27, -8.2], [9.52, -9.56, -4.06], [5.49, -13.6, -8.14], [12.37, -6.84, -4.04], [8.17, -10.92, -8.13], [9.52, -12.2, -1.35], [5.42, -16.27, -5.44], [12.21, -9.53, -1.36], [8.23, -13.66, -5.32], [14.98, -6.76, -1.33], [10.9, -10.91, -5.39], [12.22, -12.25, 1.35], [8.12, -16.27, -2.67], [14.9, -9.45, 1.39], [10.91, -13.51, -2.65], [17.72, -6.77, 1.44], [13.61, -10.85, -2.73], [17.65, -9.54, 4.05], [13.66, -13.54, 0.06], [1.41, -9.52, -6.84], [-2.73, -13.69, -10.87], [4.1, -6.8, -6.77], [-0.19, -10.64, -11.16], [4.07, -9.54, -4.09], [0.01, -13.45, -8.24], [6.7, -6.86, -4.08], [2.72, -10.88, -8.24], [9.39, -4.18, -4.06], [5.4, -8.19, -8.24], [6.82, -9.52, -1.33], [2.69, -13.54, -5.5], [9.57, -6.78, -1.35], [5.41, -10.91, -5.46], [12.19, -3.95, -1.55], [8.09, -8.19, -5.46], [6.8, -12.24, 1.35], [2.66, -16.33, -2.77], [9.52, -9.5, 1.37], [5.36, -13.58, -2.75], [12.2, -6.74, 1.33], [8.13, -10.9, -2.7], [14.96, -4.07, 1.3], [10.88, -8.2, -2.73], [12.14, -9.51, 4.1], [8.17, -13.59, -0.01], [14.9, -6.75, 4.05], [10.86, -10.87, 0.01], [17.55, -6.77, 6.79], [13.52, -10.84, 2.75], [-1.34, -6.83, -6.83], [-5.47, -10.86, -10.86], [1.35, -6.81, -4.09], [-2.75, -10.86, -8.09], [4.04, -4.07, -4.02], [0.06, -8.13, -8.13], [1.56, -9.38, -1.44], [-2.68, -13.57, -5.49], [4.05, -6.84, -1.25], [0.02, -10.83, -5.49], [6.79, -4.03, -1.34], [2.71, -8.17, -5.44], [9.42, -1.28, -1.29], [5.43, -5.44, -5.4], [4.1, -9.65, 1.46], [0.01, -13.63, -2.79], [6.82, -6.79, 1.35], [2.74, -10.91, -2.76], [9.55, -4.05, 1.35], [5.37, -8.19, -2.65], [6.81, -9.52, 4.07], [2.74, -13.72, -0.1], [9.51, -6.8, 4.04], [5.46, -10.9, 0.0], [12.2, -4.03, 4.06], [8.2, -8.12, -0.01], [12.17, -6.85, 6.74], [8.17, -10.88, 2.74], [14.97, -4.05, 6.78], [10.87, -8.13, 2.7], [-1.36, -4.1, -4.06], [-5.5, -8.2, -8.18], [-1.32, -6.79, -1.28], [-5.44, -10.9, -5.42], [1.3, -4.15, -1.27], [-2.71, -8.16, -5.47], [4.03, -1.38, -1.38], [-0.01, -5.46, -5.44], [1.38, -6.99, 1.65], [-2.71, -10.81, -2.8], [4.11, -4.07, 1.37], [0.02, -8.12, -2.74], [6.75, -1.35, 1.41], [2.66, -5.51, -2.63], [4.09, -6.78, 4.12], [0.14, -10.74, -0.09], [6.84, -4.08, 4.03], [2.82, -8.15, 0.17], [9.6, -1.3, 4.01], [5.45, -5.44, 0.0], [9.45, -4.12, 6.72], [5.45, -8.16, 2.73], [12.39, -4.17, 9.57], [8.18, -8.2, 5.42], [-1.37, -1.43, -1.36], [-5.39, -5.48, -5.45], [1.34, -1.37, 1.37], [-2.7, -5.43, -2.66], [4.13, 1.32, 1.35], [-0.01, -2.77, -2.69], [4.12, -1.35, 4.09], [0.05, -5.52, 0.23], [6.89, 1.36, 4.1], [2.71, -2.77, 0.01], [4.07, 4.11, 3.95], [-0.06, -0.04, -0.02]]}}, "run_times": ["r²SCAN relaxation of the crystal's own cell in VASP (2 atoms): 25 s on 16 vCPUs (AMD EPYC).", "r²SCAN relaxation in VASP (144 atoms): 186 s on 32 vCPUs (AMD EPYC).", "a leg of a r²SCAN trajectory in VASP, 9 runs (144 atoms): 250 to 3,634 s each on 32 vCPUs (AMD EPYC, Intel Xeon).", "single points in VASP (r²SCAN, PBEsol, RPBE), 2 runs (144 atoms): 143 to 149 s each on 32 vCPUs (AMD EPYC, Intel Xeon).", "single point in VASP (r²SCAN), 4 runs (144 atoms): 182 to 279 s each on 32 vCPUs (AMD EPYC, Intel Xeon).", "single points in VASP (r²SCAN, HSE06), 2 runs (144 atoms): 1,165 to 1,231 s each on 32 vCPUs (AMD EPYC, Intel Xeon).", "r²SCAN single point in VASP, with Bader's charges by critic2 (144 atoms): 74 s on 32 vCPUs (AMD EPYC)."]}